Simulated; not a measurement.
{"formula": "Ba2Te2S5", "space_group": "P-1", "property": "electronic permittivity and Born charges", "method": {"name": "HSE06 perturbation theory, with the ions held, on the structure from r²SCAN+rVV10", "program": "dft", "known_error": "In our tests of HSE06 on 19 crystals without moments, the electronic permittivity was typically 2% from the measured one, and at worst 35% too low."}, "notes": ["The indices and the reflectance, at normal incidence, hold well below the gap and above the vibrations, and the polarisability is by Clausius and Mossotti's relation. A single permittivity is a mean over directions, and the single index and the reflectance follow from the mean electronic permittivity. The principal indices are listed lowest first, and the birefringence is their spread.", "Tensors have x along a and y in the plane of a and b, and a Born tensor is that of the atom at its site's listed position, with a row for each direction of the field. An element's sites are numbered in the structure's order.", "The values leave out spin–orbit coupling.", "The remaining notes are on the crystal's structure and ground state.", "Without spin–orbit coupling, a narrow gap in r²SCAN+rVV10 of a compound of Sb, Te, Hg or Tl can be too wide as well as too narrow."], "caution": "Some of these results are doubtful; see the notes after them.", "values": {"electronic_permittivity": 7.0, "refractive_index": 2.65, "principal_refractive_indices": [2.041, 2.47, 3.276], "birefringence": 1.235, "reflectance_below_the_gap": 0.204, "electronic_polarisability_Å3_per_formula_unit": 43.2, "electronic_permittivity_tensor": [[6.37, -0.71, -0.83], [-0.71, 7.39, 3.14], [-0.83, 3.14, 7.24]], "born_charges_e": [{"site": "Ba", "mean": 2.72, "tensor": [[2.63, -0.1, 0.24], [-0.12, 2.97, -0.17], [0.03, -0.17, 2.56]]}, {"site": "Te", "mean": 1.53, "tensor": [[2.27, 0.36, 0.33], [-0.3, 1.55, 0.44], [-0.4, 0.69, 0.77]]}, {"site": "S1", "mean": 0.0, "tensor": [[-2.01, -1.04, -1.2], [-0.26, 0.81, 2.25], [-0.82, 2.72, 1.21]]}, {"site": "S2", "mean": -2.53, "tensor": [[-1.72, 0.01, 0.33], [-0.02, -3.27, -1.35], [0.08, -1.83, -2.58]]}, {"site": "S3", "mean": -1.72, "tensor": [[-2.17, 0.24, -0.3], [0.57, -1.65, -0.04], [0.71, -0.05, -1.35]]}]}, "structure": {"cell": {"a": 5.632, "b": 6.392, "c": 8.345, "alpha": 68.1, "beta": 76.78, "gamma": 87.16}, "sites": [["Ba", "2i", 0.3455, 0.6521, 0.2206], ["Te", "2i", 0.2084, 0.9063, 0.7143], ["S", "1a", 0, 0, 0], ["S", "2i", 0.1877, 0.5847, 0.6336], ["S", "2i", 0.4119, 0.162, 0.1954]], "relaxed_in": "r²SCAN+rVV10", "starting_structure": "a calculated one from the Alexandria database"}, "ground_state": {"method": "r²SCAN+rVV10", "program": "dft", "energy_above_hull_meV_per_atom": 82, "magnetic_order": "none"}, "notes_on_the_results": {"notes": ["Where the gap without exact exchange is narrow or closed, as it is here, HSE06's electronic permittivity can be far off.", "The structure's stability wasn't tested in HSE06. In r²SCAN+rVV10 a vibration at Γ is imaginary, at 100i cm⁻¹."]}, "run_times": {"this_property": ["HSE06 single point (9 atoms, 36 k-points): 19 s on 16 vCPUs (Intel Xeon).", "HSE06 DFPT permittivity and Born charges with their ground state (9 atoms, 36 k-points, further k-points of its own for the field's response): 3.5 min on 32 vCPUs (Intel Xeon).", "Together these used 2.0 vCPU-hours."]}}